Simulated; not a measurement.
{"formula": "PbAlO(BO3)", "space_group": "Pnma", "property": "lattice thermal conductivity", "of": {"temperature_K": 600}, "method": {"name": "the phonons' Boltzmann equation with three-phonon, four-phonon and isotope scattering, and wave-like tunnelling between branches, on forces from r²SCAN", "program": "The DFT code, phono3py 4.13 and FourPhonon 1.3, with our own scripts for the force constants", "known_error": "In our test of r²SCAN near 300 K on 44 crystals that are bonded in three dimensions, it lay typically 13% above single crystals' measured values and 50% above polycrystals', and one in ten was off by a factor of 2."}, "notes": ["The conductivity is a mean over directions, for the perfect lattice as it is at 0 K, whether or not that survives to this temperature.", "The force constants were fitted to the forces in 50 randomly displaced supercells, with Born charges found by perturbation theory with r²SCAN.", "The strongest bonds set the cubic forces' share, which says little of a loosely held atom.", "The carriers' medians are weighted by the heat that each mode carries, and that of the free path needn't be the product of the other two. These medians follow whichever modes still carry the heat, so more scattering can raise them.", "Branches are counted from the lowest at each wavevector.", "The phonons' mesh has 175 wavevectors, and a listed mode's share of the heat is that of all its equivalent wavevectors together. The modes nearest Γ also stand for the longer waves that the mesh misses, so their shares, and those of the lowest frequencies, depend on the mesh.", "Tunnelling between branches is in the conductivity, and is left out of the shares of the heat and of the medians.", "Wavevectors q are in the reciprocal axes of the conventional cell.", "The vibrations are calculated without spin–orbit coupling, which can shift them with such heavy atoms.", "The remaining notes are on the crystal's structure and ground state.", "The gap in r²SCAN is typically 20 to 30% too narrow, by our tests.", "With spin–orbit coupling a gap in r²SCAN is usually too narrow, so it needn't be nearer the real one than the gap without."], "values": {"conductivity_W_per_m_K": 2.7, "conductivity_by_axis_W_per_m_K": {"a": 2.1, "b": 3.5, "c": 2.5}, "isotopically_pure_conductivity_W_per_m_K": 2.8, "conductivity_in_100_nm_grains_W_per_m_K": 2.3, "conductivity_by_axis_within_one_100_nm_grain_W_per_m_K": {"a": 1.8, "b": 3.0, "c": 2.2}, "frequency_below_which_heat_is_carried_in_100_nm_grains_cm-1": {"50%": 61, "90%": 421}, "percent_of_heat_by_the_lowest_three_branches_in_100_nm_grains": 52, "lattice_thermal_diffusivity_mm2_per_s": 0.89, "isochoric_heat_capacity_MJ_per_m3_K": 3.08, "heat_carriers": {"median_free_path_nm": 17, "median_speed_km_per_s": 2.2, "median_lifetime_ps": 7.3, "percent_of_heat_capacity_that_carries_half_the_heat": 0.96}, "frequency_below_which_heat_is_carried_cm-1": {"50%": 54, "90%": 372}, "percent_of_heat_by_frequency_cm-1": {"0 to 100": 73, "100 to 200": 8, "200 to 300": 5, "300 to 400": 5, "400 to 500": 3, "500 to 600": 3, "over 600": 2}, "percent_of_heat_by_branch": {"1": 27, "2": 21, "3": 12, "4": 4, "5": 2, "6": 2, "7 to 84": 33}, "modes_that_carry_the_most_heat": [{"branch": 1, "at": "q = (1/5, 1/7, 1/5)", "equivalent_wavevectors": 8, "frequency_cm-1": 33, "speed_km_per_s": 2.6, "lifetime_ps": 15, "percent_of_heat": 4.1}, {"branch": 2, "at": "q = (0, 1/7, 1/5)", "equivalent_wavevectors": 4, "frequency_cm-1": 35, "speed_km_per_s": 2.5, "lifetime_ps": 24, "percent_of_heat": 3.1}, {"branch": 2, "at": "q = (0, 1/7, 0)", "equivalent_wavevectors": 2, "frequency_cm-1": 32, "speed_km_per_s": 3.7, "lifetime_ps": 17, "percent_of_heat": 2.8}, {"branch": 3, "at": "q = (0, 0, 1/5)", "equivalent_wavevectors": 2, "frequency_cm-1": 39, "speed_km_per_s": 4.4, "lifetime_ps": 12, "percent_of_heat": 2.8}, {"branch": 1, "at": "q = (1/5, 0, 0)", "equivalent_wavevectors": 2, "frequency_cm-1": 29, "speed_km_per_s": 2.7, "lifetime_ps": 26, "percent_of_heat": 2.7}, {"branch": 2, "at": "q = (0, 0, 1/5)", "equivalent_wavevectors": 2, "frequency_cm-1": 30, "speed_km_per_s": 3.3, "lifetime_ps": 19, "percent_of_heat": 2.4}, {"branch": 1, "at": "q = (0, 1/7, 0)", "equivalent_wavevectors": 2, "frequency_cm-1": 24, "speed_km_per_s": 2.6, "lifetime_ps": 29, "percent_of_heat": 2.4}, {"branch": 1, "at": "q = (1/5, 1/7, 0)", "equivalent_wavevectors": 4, "frequency_cm-1": 32, "speed_km_per_s": 2.2, "lifetime_ps": 21, "percent_of_heat": 2.3}], "heat_capacity_weighted_anharmonic_linewidth_percent_of_frequency": 3.6, "cubic_forces_at_classical_thermal_displacements_percent_of_harmonic": 17, "four_phonon_percent_of_heat_carrying_phonons_scattering": 9, "tunnelling_percent_of_conductivity": 24}, "structure": {"cell": {"a": 7.026, "b": 5.747, "c": 8.044}, "sites": [["Pb", "4c", 0.0688, 0.25, 0.362], ["Al", "4a", 0, 0, 0], ["B", "4c", 0.271, 0.25, 0.7571], ["O", "4c", 0.1642, 0.25, 0.9005], ["O", "4c", 0.4022, 0.25, 0.3888], ["O", "8d", 0.1729, 0.5437, 0.1842]], "relaxed_in": "r²SCAN", "starting_structure": "a measured one from the Crystallography Open Database"}, "ground_state": {"method": "r²SCAN", "program": "dft", "energy_above_hull_meV_per_atom": 0, "magnetic_order": "none"}, "notes_on_the_results": {"notes": ["The conductivity would be 8% higher without four-phonon scattering, and unchanged in the relaxation-time approximation.", "Our own correction for the longest sound waves, which phono3py's mesh samples poorly, gives 12% of the conductivity.", "The grains' walls are taken to scatter every phonon. The conductivity in grains includes 0.65 W/(m K) of tunnelling, which was calculated again with the walls' scattering added to the modes' widths. The values by axis within one grain include tunnelling.", "Tunnelling isn't calculated again for the mean values without four-phonon scattering and with one isotope of each element, but is held at 0.65 W/(m K).", "By the fitted force constants, the lowest optical mode at Γ is 59 cm⁻¹, moving the atoms mostly along a, with 97% of its kinetic energy on Pb; and the lowest mode of the waves that double the cell, at q = (1/2, 0, 1/2), is 46 cm⁻¹, with 72% of its kinetic energy on Pb and 17% on O. A mode can be low because its atoms are heavy, so these shares needn't show which atom is held most loosely.", "A separate calculation of its harmonic spectrum, by frozen waves, found no imaginary mode at its own wavevectors."]}, "run_times": {"this_property": ["Drawing of randomly displaced supercells: 3 s on 4 vCPUs (AMD EPYC).", "r²SCAN single point, 54 runs: from 8 s (112 atoms, 2 k-points) to 35 s (140 atoms, 2×2×2 k-mesh) on 16 vCPUs (AMD EPYC), summing to 14 min.", "r²SCAN DFPT permittivity and Born charges with their ground state (28 atoms, 36 k-points, further k-points of its own for the field's response): 15 s on 16 vCPUs (AMD EPYC).", "phono3py and FourPhonon, phonon Boltzmann transport with three-phonon scattering and randomly sampled four-phonon processes, after a fit of force constants to given forces (28 atoms, 175 three-phonon q-points): 6.3 min on 16 vCPUs (AMD EPYC).", "Together these used 5.5 vCPU-hours."]}}